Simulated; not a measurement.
{"formula": "KAuBrCl2", "space_group": "C2/m", "property": "Bader charges", "method": {"name": "r²SCAN+rVV10, with Bader's analysis of the density", "program": "our DFT code", "known_error": "In our tests on over 100 crystals, our DFT code's and VASP's mean charges of an element differed by 0.01 e in the median, and by about 0.3 e at most, in perchlorates, where our DFT code's match a calculation with all the electrons."}, "notes": ["Sites are numbered by element in the order of the structure's list, and are given only where an element's atoms differ by 0.05 e or more.", "A Bader charge is not an oxidation state: in a salt it's usually smaller, and in an alloy it also counts how the atoms share the space.", "Our own script averages the atoms' charges, and gives any maximum of the density on a bond between two like atoms of a non-metal or metalloid to those atoms.", "The values leave out spin–orbit coupling.", "The remaining notes are on the crystal's structure and ground state.", "With spin–orbit coupling a gap in r²SCAN+rVV10 is usually too narrow, so it needn't be nearer the real one than the gap without."], "caution": "The crystal's structure or ground state is in some doubt; see the notes after the results.", "structure": {"cell": {"a": 11.368, "b": 6.78, "c": 8.205, "beta": 114.69}, "sites": [["K", "4i", 0.2128, 0, 0.7153], ["Au", "2a", 0, 0, 0], ["Au", "2d", 0, 0.5, 0.5], ["Br", "4i", 0.2339, 0, 0.1261], ["Cl", "8j", 0.0583, 0.2584, 0.3468]], "relaxed_in": "r²SCAN+rVV10", "starting_structure": "a calculated one, made by putting other elements into a structure from the Materials Project or the Crystallography Open Database and relaxing it with the learned potential PET-OMat"}, "values": {"mean_charges_e": {"K": 0.88, "Au": 0.51, "Br": -0.47, "Cl": -0.46}, "charges_of_unlike_sites_e": {"Au1": 0.26, "Au2": 0.77}, "mean_basin_volumes_Å3": {"K": 21.6, "Au": 23.5, "Br": 36.5, "Cl": 29.0}}, "ground_state": {"method": "r²SCAN+rVV10", "program": "our DFT code", "energy_above_hull_meV_per_atom": 17, "magnetic_order": "none"}, "notes_on_the_results": {"notes": ["The basins leave out 3% of the cell, where the density is under 0.001 electrons per bohr³.", "The remaining notes are on the crystal's structure and ground state.", "In our tests on compounds of Rh, Ir, Pd, Pt or Au with oxygen or a halogen, so narrow a gap in r²SCAN+rVV10 was typically 45 to 65% narrower than HSE06's, which may itself be too wide."]}, "run_times": {"this_property": ["Our DFT code, r²SCAN+rVV10 single point with Bader charges (10 atoms, 144 k-points): 15 s on 16 vCPUs (Intel Xeon)."]}}